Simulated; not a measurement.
{"material": "Cu on CdTe(110)", "family": "semiconductors under one contact", "design": {"semiconductor": "CdTe", "face": "(110)", "contact": "Cu"}, "name": "Cu on CdTe(110)", "semiconductor": "CdTe", "semiconductor_face": "(110)", "contact": "Cu", "contact_structure": "fcc", "contact_space_group": "Fm-3m", "spin": "none, so any magnetic order is left out", "terminating_element": null, "segregated_element": null, "method": "Periodic cells of alternating semiconductor and contact, each with two interfaces and its own orientation of the contact, which takes the strain. The learned potential PET-MAD chose each cell's endings and arrangement. Our DFT code then relaxed all but the semiconductor's middle in r²SCAN (PAW, 480 eV). A barrier joins r²SCAN's Fermi level to the bulk's HSE06 band edges through the electrostatic potential in that middle, with spin–orbit coupling in the valence edge. It and the interface energy are means of the cell's two interfaces. The interface energy is against the bulk semiconductor and the strained contact, whose strain energy is the learned potential's, at the chemical potentials given, which are in the middle of any range that is left free, and against the pure element for any added atoms. That with no reservoir has each cell at the potentials that favour it least, of those that the two crystals allow. A relaxation has settled once its forces are under 0.12 eV/Å and the next step promises under 0.03 eV, or once they are under 0.35 eV/Å and two steps have gained under 0.03 eV.", "check_against_measurements": {"summary": "The calculated electron barriers were compared with 84 published values, for cleanly laid metals and a few silicides on 16 semiconductors, and their difference between two semiconductors under one contact was 0.42 eV off (root mean square), or 0.38 eV without two partly finished cases. Diamond, SiC, GaN and ZnO were then set aside, as their barriers had been 0.6 to 1.2 eV off in separate checks of changing the contact, and on the other eleven it was 0.30 eV off, against 0.58 eV for predicting none, with barriers that were 0.16 eV too low on average, and nearly 0.4 eV on ZnS, ZnTe and CdTe. The difference between two contacts on one III–V crystal was worse than predicting none, and so was that between two nitrides or other such compounds on Si or Ge. On Ge, counting a later comparison, six of the seven contacts that were calculated under 0.35 eV measure 0.49 to 0.60. The ordered alloys, InAs, GaSb, AlSb, AlP, BP, BAs, BeTe, CdSe, the polar faces of CdS, compound contacts on any of these but Si and Ge, hole barriers, interface energies and the effect of changing the face are unchecked.", "properties": {"electron barrier": {"bar": "missed, with an error in a change of 0.42 eV, against a bar of 0.40 and 1.50 for predicting no change, once two partly finished cases are counted", "least_change_taken_as_resolved": "0.45 eV"}}, "failed": {"a barrier's change between two contacts on one III–V crystal": "an error in a change of 0.22 eV, against a bar of 0.40 and 0.17 for predicting no change", "a barrier's change between two nitrides or other such compounds on Si or Ge": "an error in a change of 0.36 eV, against a bar of 0.40 and 0.26 for predicting no change"}}, "notes": ["every interface is clean and at 0 K; the search lets the outer 3 to 4 Å of each crystal mix, which for a reactive metal can take up most or all of the contact, as that may be only 11 Å thick", "the search is short and can miss the lowest arrangement, and the barriers have no image lowering or band bending", "the k-mesh is shifted to leave out the zone's centre, so states at a band's very edge aren't sampled; a negative barrier means that the Fermi level lies in the band, and its size is rough", "VASP supplied the band edges' small steps from the k-mesh to the true extrema, and the spin–orbit shift"], "caution": "Some of these results are doubtful; see the notes after them.", "electron_barrier_eV": 0.14, "hole_barrier_eV": 1.1, "hse06_band_gap_eV": 1.24, "interface_energy_J_per_m2": 1.05, "interface_energy_with_no_reservoir_J_per_m2": 1.1, "values_are": "means over the cells", "cells_without_a_result": 0, "barrier_standard_error_eV": 0.08, "barrier_standard_error_is": "from the 0.14 eV by which such a contact's cells usually scatter", "chemical_potentials_against_the_elements_eV": {"Cd": -0.57, "Te": -0.57, "Cu": 0.0}, "cells": [{"contact_face": "(111)", "contact_strains_percent": [3.2, -3.2], "area_angstrom2": 60.9, "formula": "Cd26Cu77Te26", "electron_barrier_eV": 0.17, "hole_barrier_eV": 1.08, "interface_energy_J_per_m2": 1.03, "k_mesh": [4, 4, 1], "largest_force_eV_per_angstrom": 0.027, "relaxation_settled": true, "thickest_mixed_layer_angstrom": 0.0, "contact_atoms": 77, "contact_atoms_over_3.6_angstrom_from_the_semiconductors": 55, "structure_from_the_learned_potential": {"lattice_angstrom": [[0.0, 6.561, 0.0], [-9.278, 0.0, 0.0], [0.318, -0.756, 44.809]], "species": ["Cu", "Cu", "Cu", "Cu", "Cu", "Cu", "Cu", "Cu", "Cu", "Cu", "Cu", "Cu", "Cu", "Cu", "Cu", "Cu", "Cu", "Cu", "Cu", "Cu", "Cu", "Cu", "Cd", "Cd", "Te", "Te", "Cd", "Te", "Te", "Cd", "Te", "Te", "Cd", "Cd", "Te", "Te", "Cd", "Cd", "Te", "Te", "Cd", "Cd", "Te", "Te", "Cd", "Cd", "Te", "Te", "Cd", "Cd", "Te", "Te", "Cd", "Cd", "Te", "Te", "Cd", "Cd", "Te", "Te", "Cd", "Cd", "Cd", "Cd", "Te", "Te", "Cd", "Te", "Te", "Cd", "Te", "Te", "Cd", "Cd", "Cu", "Cu", "Cu", "Cu", "Cu", "Cu", "Cu", "Cu", "Cu", "Cu", "Cu", "Cu", "Cu", "Cu", "Cu", "Cu", "Cu", "Cu", "Cu", "Cu", "Cu", "Cu", "Cu", "Cu", "Cu", "Cu", "Cu", "Cu", "Cu", "Cu", "Cu", "Cu", "Cu", "Cu", "Cu", "Cu", "Cu", "Cu", "Cu", "Cu", "Cu", "Cu", "Cu", "Cu", "Cu", "Cu", "Cu", "Cu", "Cu", "Cu", "Cu", "Cu", "Cu", "Cu", "Cu"], "cartesian_positions_angstrom": [[-6.22, 6.321, -18.318], [-3.664, 5.723, -18.318], [-1.998, 0.958, -18.322], [-1.153, 5.112, -18.297], [-2.839, 3.325, -18.29], [-8.738, 0.361, -18.296], [-5.381, 3.899, -18.283], [-7.051, 2.123, -18.269], [-4.521, 1.53, -18.281], [-7.867, 4.493, -18.25], [-0.304, 2.737, -18.229], [-5.101, 5.352, -16.337], [-0.913, 0.047, -16.31], [-7.611, 5.972, -16.262], [-2.587, 4.811, -16.261], [-4.25, 3.024, -16.248], [-1.732, 2.46, -16.226], [-5.9, 1.183, -16.23], [-3.415, 0.615, -16.233], [-8.487, 1.827, -16.201], [-0.048, 4.262, -16.196], [-6.782, 3.583, -16.117], [-9.092, 6.08, -14.016], [-4.78, 6.431, -13.998], [-7.058, 1.874, -13.932], [-2.223, 1.466, -13.902], [-2.331, 3.292, -11.676], [-4.63, 4.96, -11.61], [-9.284, 4.907, -11.498], [-6.939, 3.358, -11.45], [-2.324, 1.692, -9.314], [-6.931, 1.615, -9.252], [-4.588, 0.008, -9.25], [-0.021, 0.062, -9.216], [-4.63, 4.917, -6.961], [0.002, 4.919, -6.958], [-2.313, 3.278, -6.944], [-6.95, 3.284, -6.939], [-2.32, 1.64, -4.639], [-6.959, 1.64, -4.639], [0.0, 0.0, -4.639], [-4.639, 0.0, -4.639], [0.0, 4.92, -2.32], [-4.639, 4.92, -2.32], [-6.959, 3.28, -2.32], [-2.32, 3.28, -2.32], [-6.959, 1.64, 0.0], [-2.32, 1.64, 0.0], [-4.639, 0.0, 0.0], [0.0, 0.0, 0.0], [-4.639, 4.92, 2.32], [0.0, 4.92, 2.32], [-2.32, 3.28, 2.32], [-6.959, 3.28, 2.32], [-2.32, 1.64, 4.639], [-6.959, 1.64, 4.639], [0.0, 0.0, 4.639], [-4.639, 0.0, 4.639], [0.002, 4.911, 6.957], [-4.646, 4.916, 6.956], [-6.959, 3.272, 6.951], [-2.321, 3.282, 6.944], [-4.674, 0.055, 9.22], [-9.241, -0.001, 9.247], [-2.305, 1.606, 9.251], [-6.977, 1.684, 9.318], [-2.31, 3.345, 11.455], [-4.659, 4.887, 11.492], [-0.005, 4.949, 11.608], [-6.988, 3.28, 11.687], [-6.876, 1.443, 13.906], [-2.446, 1.859, 13.933], [-0.156, 6.414, 13.999], [-4.472, 6.043, 14.013], [-2.172, 3.578, 16.105], [-4.716, 4.253, 16.191], [-3.877, 1.815, 16.207], [-1.286, 1.167, 16.219], [-6.391, 2.456, 16.223], [-8.908, 3.01, 16.242], [-8.082, 0.612, 16.228], [-7.26, 4.806, 16.252], [-3.0, 5.953, 16.258], [-5.576, 0.028, 16.298], [-0.478, 5.331, 16.332], [-3.598, 3.281, 18.23], [-1.071, 2.688, 18.238], [-6.113, 3.872, 18.258], [-5.276, 1.503, 18.268], [-2.748, 0.89, 18.279], [-1.918, 5.041, 18.282], [-7.804, 2.075, 18.29], [-0.226, 0.306, 18.284], [-6.982, 6.264, 18.309], [-8.632, 4.443, 18.324], [-4.439, 5.674, 18.308], [-5.857, 5.331, 20.337], [-5.007, 2.952, 20.331], [-4.169, 0.569, 20.34], [-8.393, 5.935, 20.344], [-7.528, 3.539, 20.357], [-6.693, 1.164, 20.344], [-1.638, 6.524, 20.333], [-0.793, 4.138, 20.34], [-9.235, 1.767, 20.338], [-3.329, 4.733, 20.334], [-2.48, 2.358, 20.315], [-7.275, 5.01, 22.408], [-6.427, 2.623, 22.414], [-5.586, 0.237, 22.397], [-0.52, 5.603, 22.405], [-8.959, 3.222, 22.416], [-8.119, 0.843, 22.396], [-3.055, 6.2, 22.39], [-2.212, 3.812, 22.398], [-1.373, 1.433, 22.394], [-4.743, 4.411, 22.401], [-3.9, 2.03, 22.393], [-8.682, 4.679, 24.495], [-7.851, 2.296, 24.489], [-7.012, 6.482, 24.448], [-1.937, 5.279, 24.442], [-1.097, 2.888, 24.476], [-0.254, 0.516, 24.454], [-4.472, 5.878, 24.451], [-3.635, 3.491, 24.471], [-2.796, 1.109, 24.45], [-6.16, 4.086, 24.47], [-5.318, 1.695, 24.465]]}, "structure_relaxed_in_r2scan": {"lattice_angstrom": [[0.0, 6.561, 0.0], [-9.278, 0.0, 0.0], [0.358, -0.685, 44.854]], "species": ["Cu", "Cu", "Cu", "Cu", "Cu", "Cu", "Cu", "Cu", "Cu", "Cu", "Cu", "Cu", "Cu", "Cu", "Cu", "Cu", "Cu", "Cu", "Cu", "Cu", "Cu", "Cu", "Cd", "Cd", "Te", "Te", "Cd", "Te", "Te", "Cd", "Te", "Te", "Cd", "Cd", "Te", "Te", "Cd", "Cd", "Te", "Te", "Cd", "Cd", "Te", "Te", "Cd", "Cd", "Te", "Te", "Cd", "Cd", "Te", "Te", "Cd", "Cd", "Te", "Te", "Cd", "Cd", "Te", "Te", "Cd", "Cd", "Cd", "Cd", "Te", "Te", "Cd", "Te", "Te", "Cd", "Te", "Te", "Cd", "Cd", "Cu", "Cu", "Cu", "Cu", "Cu", "Cu", "Cu", "Cu", "Cu", "Cu", "Cu", "Cu", "Cu", "Cu", "Cu", "Cu", "Cu", "Cu", "Cu", "Cu", "Cu", "Cu", "Cu", "Cu", "Cu", "Cu", "Cu", "Cu", "Cu", "Cu", "Cu", "Cu", "Cu", "Cu", "Cu", "Cu", "Cu", "Cu", "Cu", "Cu", "Cu", "Cu", "Cu", "Cu", "Cu", "Cu", "Cu", "Cu", "Cu", "Cu", "Cu", "Cu", "Cu", "Cu", "Cu"], "cartesian_positions_angstrom": [[-6.239, 6.307, -18.327], [-3.677, 5.708, -18.337], [-2.004, 0.938, -18.316], [-1.178, 5.096, -18.305], [-2.859, 3.31, -18.301], [-8.756, 0.344, -18.319], [-5.4, 3.892, -18.295], [-7.068, 2.106, -18.269], [-4.541, 1.52, -18.293], [-7.885, 4.479, -18.27], [-0.316, 2.726, -18.236], [-5.113, 5.361, -16.324], [-0.91, 0.036, -16.306], [-7.622, 5.972, -16.276], [-2.605, 4.823, -16.258], [-4.26, 3.031, -16.254], [-1.747, 2.473, -16.216], [-5.903, 1.187, -16.228], [-3.416, 0.625, -16.242], [-8.493, 1.827, -16.206], [-0.054, 4.258, -16.174], [-6.789, 3.588, -16.122], [-9.046, 6.077, -14.033], [-4.752, 6.456, -14.005], [-7.036, 1.905, -13.919], [-2.192, 1.473, -13.875], [-2.322, 3.304, -11.693], [-4.617, 4.977, -11.604], [-9.274, 4.922, -11.497], [-6.925, 3.375, -11.463], [-2.325, 1.701, -9.301], [-6.931, 1.624, -9.247], [-4.591, 0.013, -9.259], [-0.025, 0.07, -9.234], [-4.631, 4.923, -6.951], [0.004, 4.929, -6.952], [-2.313, 3.289, -6.953], [-6.953, 3.291, -6.952], [-2.32, 1.64, -4.639], [-6.959, 1.64, -4.639], [0.0, 0.0, -4.639], [-4.639, 0.0, -4.639], [0.0, 4.92, -2.32], [-4.639, 4.92, -2.32], [-6.959, 3.28, -2.32], [-2.32, 3.28, -2.32], [-6.959, 1.64, 0.0], [-2.32, 1.64, 0.0], [-4.639, 0.0, 0.0], [0.0, 0.0, 0.0], [-4.639, 4.92, 2.32], [0.0, 4.92, 2.32], [-2.32, 3.28, 2.32], [-6.959, 3.28, 2.32], [-2.32, 1.64, 4.639], [-6.959, 1.64, 4.639], [0.0, 0.0, 4.639], [-4.639, 0.0, 4.639], [-0.001, 4.916, 6.946], [-4.643, 4.921, 6.946], [-6.961, 3.283, 6.955], [-2.323, 3.286, 6.954], [-4.679, 0.061, 9.226], [-9.245, -0.002, 9.257], [-2.306, 1.609, 9.241], [-6.982, 1.686, 9.295], [-2.314, 3.349, 11.464], [-4.666, 4.89, 11.471], [-0.007, 4.952, 11.598], [-6.992, 3.276, 11.694], [-6.883, 1.432, 13.865], [-2.453, 1.857, 13.91], [-0.166, 6.421, 13.998], [-4.448, 5.996, 14.024], [-2.18, 3.549, 16.083], [-4.725, 4.212, 16.164], [-3.883, 1.777, 16.198], [-1.295, 1.143, 16.219], [-6.406, 2.425, 16.197], [-8.913, 2.979, 16.225], [-8.087, 0.568, 16.232], [-7.269, 4.772, 16.231], [-3.016, 5.914, 16.262], [-5.576, -0.022, 16.292], [-0.502, 5.306, 16.313], [-3.603, 3.266, 18.228], [-1.066, 2.676, 18.234], [-6.119, 3.86, 18.251], [-5.278, 1.485, 18.254], [-2.755, 0.877, 18.276], [-1.927, 5.025, 18.288], [-7.819, 2.062, 18.282], [-0.239, 0.287, 18.297], [-6.979, 6.251, 18.304], [-8.64, 4.44, 18.318], [-4.444, 5.658, 18.33], [-5.864, 5.332, 20.355], [-5.01, 2.955, 20.331], [-4.171, 0.582, 20.349], [-8.388, 5.941, 20.346], [-7.526, 3.539, 20.352], [-6.69, 1.169, 20.34], [-1.646, 6.527, 20.346], [-0.794, 4.149, 20.344], [-9.238, 1.773, 20.35], [-3.329, 4.735, 20.353], [-2.478, 2.364, 20.316], [-7.282, 5.02, 22.421], [-6.423, 2.635, 22.431], [-5.583, 0.245, 22.409], [-0.512, 5.615, 22.417], [-8.959, 3.231, 22.429], [-8.111, 0.852, 22.402], [-3.06, 6.214, 22.409], [-2.205, 3.821, 22.418], [-1.372, 1.438, 22.406], [-4.74, 4.416, 22.416], [-3.893, 2.041, 22.415], [-8.677, 4.696, 24.517], [-7.838, 2.314, 24.512], [-7.002, 6.5, 24.473], [-1.925, 5.302, 24.462], [-1.084, 2.902, 24.503], [-0.242, 0.541, 24.473], [-4.465, 5.899, 24.482], [-3.625, 3.513, 24.495], [-2.783, 1.126, 24.486], [-6.152, 4.11, 24.487], [-5.307, 1.717, 24.488]]}}, {"contact_face": "(100)", "contact_strains_percent": [5.9, -0.2], "area_angstrom2": 60.9, "formula": "Cd23Cu72Te25", "electron_barrier_eV": 0.14, "hole_barrier_eV": 1.11, "interface_energy_J_per_m2": 1.05, "rough_electron_barriers_at_the_semiconductors_upper_and_lower_faces_from_the_field_in_its_middle_eV": [-0.04, 0.31], "k_mesh": [4, 4, 1], "largest_force_eV_per_angstrom": 0.04, "relaxation_settled": true, "thickest_mixed_layer_angstrom": 1.2, "contact_atoms": 72, "contact_atoms_over_3.6_angstrom_from_the_semiconductors": 49, "structure_from_the_learned_potential": {"lattice_angstrom": [[4.639, 6.561, 0.0], [-4.639, 6.561, 0.0], [3.388, -0.726, 41.557]], "species": ["Cu", "Cu", "Cu", "Cu", "Cu", "Cu", "Cu", "Cu", "Cu", "Cu", "Cu", "Cu", "Cu", "Cu", "Cu", "Cu", "Cu", "Cd", "Cu", "Te", "Te", "Te", "Te", "Cd", "Cd", "Cd", "Cd", "Te", "Te", "Te", "Te", "Cd", "Cd", "Te", "Te", "Cd", "Cd", "Te", "Te", "Cd", "Cd", "Te", "Te", "Cd", "Cd", "Te", "Te", "Cd", "Cd", "Te", "Te", "Cd", "Cd", "Te", "Te", "Cd", "Cd", "Cd", "Te", "Cd", "Te", "Cd", "Te", "Cd", "Te", "Te", "Cu", "Cu", "Cu", "Cu", "Cu", "Cu", "Cu", "Cu", "Cu", "Cu", "Cu", "Cu", "Cu", "Cu", "Cu", "Cu", "Cu", "Cu", "Cu", "Cu", "Cu", "Cu", "Cu", "Cu", "Cu", "Cu", "Cu", "Cu", "Cu", "Cu", "Cu", "Cu", "Cu", "Cu", "Cu", "Cu", "Cu", "Cu", "Cu", "Cu", "Cu", "Cu", "Cu", "Cu", "Cu", "Cu", "Cu", "Cu", "Cu", "Cu", "Cu", "Cu", "Cu", "Cu"], "cartesian_positions_angstrom": [[1.8, 8.44, -17.141], [-1.765, 7.751, -17.149], [0.783, 2.653, -17.154], [-1.263, 4.112, -17.123], [0.244, 6.276, -17.11], [3.882, 6.96, -17.096], [2.349, 4.807, -17.077], [-0.24, 9.946, -17.08], [-3.366, 5.484, -17.061], [-3.593, 7.382, -15.478], [-0.912, 2.29, -15.454], [2.014, 6.574, -15.442], [-2.115, 9.566, -15.412], [0.512, 4.482, -15.403], [1.659, 10.212, -15.396], [-1.57, 5.872, -15.391], [-0.012, 8.169, -15.344], [-0.457, 11.718, -14.83], [0.212, 6.354, -13.703], [2.092, 8.343, -13.55], [-2.044, 7.83, -13.493], [-0.077, 11.679, -11.826], [0.108, 4.864, -11.661], [-2.173, 9.874, -11.354], [-2.401, 3.616, -11.293], [0.054, 6.511, -9.337], [4.577, 6.644, -9.387], [2.275, 8.278, -9.214], [-2.287, 8.127, -9.181], [-0.018, 11.546, -7.03], [0.018, 4.926, -6.971], [-2.297, 9.862, -6.92], [-2.337, 3.348, -6.887], [-2.32, 8.201, -4.639], [2.32, 8.201, -4.639], [-4.639, 6.561, -4.639], [0.0, 6.561, -4.639], [0.0, 11.481, -2.32], [0.0, 4.92, -2.32], [-2.32, 9.841, -2.32], [-2.32, 3.28, -2.32], [-2.32, 8.201, 0.0], [2.32, 8.201, 0.0], [-4.639, 6.561, 0.0], [0.0, 6.561, 0.0], [0.0, 11.481, 2.32], [0.0, 4.92, 2.32], [-2.32, 9.841, 2.32], [-2.32, 3.28, 2.32], [-2.32, 8.201, 4.639], [2.32, 8.201, 4.639], [-4.639, 6.561, 4.639], [0.0, 6.561, 4.639], [0.019, 11.532, 7.008], [-0.012, 4.881, 6.953], [-2.28, 9.923, 6.85], [-2.353, 3.272, 6.958], [0.022, 6.676, 9.08], [-2.319, 8.212, 9.094], [0.009, 13.155, 9.348], [2.326, 8.238, 9.345], [-1.61, 9.29, 11.613], [0.052, 11.579, 11.777], [1.759, 9.083, 12.025], [-0.273, 6.622, 12.218], [0.234, 2.872, 12.345], [1.607, 7.044, 14.107], [-0.458, 8.519, 14.128], [3.649, 5.537, 14.131], [1.114, 10.682, 14.15], [0.05, 4.811, 14.165], [-2.019, 6.266, 14.189], [2.104, 3.362, 14.192], [0.524, 1.101, 14.218], [-1.519, 2.61, 14.275], [-0.739, 10.276, 15.852], [1.873, 5.212, 15.865], [1.322, 8.839, 15.873], [-3.812, 5.91, 15.885], [-2.262, 8.091, 15.884], [3.352, 7.305, 15.89], [-0.196, 6.639, 15.897], [-1.766, 4.473, 15.916], [0.311, 3.013, 15.929], [-0.465, 8.467, 17.598], [1.06, 10.643, 17.605], [3.66, 5.524, 17.613], [1.584, 7.01, 17.619], [-2.012, 6.286, 17.616], [0.554, 1.169, 17.586], [-1.51, 2.618, 17.588], [2.12, 3.368, 17.6], [0.06, 4.83, 17.598], [-0.733, 10.272, 19.329], [-3.813, 5.916, 19.308], [3.398, 7.367, 19.302], [1.333, 8.828, 19.318], [-2.274, 8.104, 19.311], [0.306, 2.994, 19.305], [-1.753, 4.45, 19.3], [1.851, 5.182, 19.317], [-0.214, 6.642, 19.322], [3.658, 5.558, 21.018], [0.562, 1.165, 21.021], [-1.494, 2.624, 21.008], [1.084, 10.655, 21.006], [2.104, 3.354, 21.03], [0.046, 4.815, 21.017], [-2.014, 6.278, 21.024], [1.593, 7.01, 21.026], [-0.47, 8.448, 21.043], [3.402, 7.376, 22.73], [0.302, 2.995, 22.733], [-1.754, 4.444, 22.711], [-3.814, 5.888, 22.748], [1.843, 5.182, 22.728], [-0.211, 6.613, 22.758], [-2.281, 8.091, 22.742], [1.351, 8.852, 22.731], [-0.716, 10.302, 22.705]]}, "structure_relaxed_in_r2scan": {"lattice_angstrom": [[4.639, 6.561, 0.0], [-4.639, 6.561, 0.0], [3.381, -0.717, 41.661]], "species": ["Cu", "Cu", "Cu", "Cu", "Cu", "Cu", "Cu", "Cu", "Cu", "Cu", "Cu", "Cu", "Cu", "Cu", "Cu", "Cu", "Cu", "Cd", "Cu", "Te", "Te", "Te", "Te", "Cd", "Cd", "Cd", "Cd", "Te", "Te", "Te", "Te", "Cd", "Cd", "Te", "Te", "Cd", "Cd", "Te", "Te", "Cd", "Cd", "Te", "Te", "Cd", "Cd", "Te", "Te", "Cd", "Cd", "Te", "Te", "Cd", "Cd", "Te", "Te", "Cd", "Cd", "Cd", "Te", "Cd", "Te", "Cd", "Te", "Cd", "Te", "Te", "Cu", "Cu", "Cu", "Cu", "Cu", "Cu", "Cu", "Cu", "Cu", "Cu", "Cu", "Cu", "Cu", "Cu", "Cu", "Cu", "Cu", "Cu", "Cu", "Cu", "Cu", "Cu", "Cu", "Cu", "Cu", "Cu", "Cu", "Cu", "Cu", "Cu", "Cu", "Cu", "Cu", "Cu", "Cu", "Cu", "Cu", "Cu", "Cu", "Cu", "Cu", "Cu", "Cu", "Cu", "Cu", "Cu", "Cu", "Cu", "Cu", "Cu", "Cu", "Cu", "Cu", "Cu"], "cartesian_positions_angstrom": [[1.794, 8.43, -17.142], [-1.764, 7.743, -17.162], [0.775, 2.644, -17.176], [-1.268, 4.094, -17.15], [0.239, 6.283, -17.119], [3.866, 6.966, -17.118], [2.342, 4.8, -17.084], [-0.247, 9.91, -17.101], [-3.354, 5.48, -17.087], [-3.591, 7.372, -15.488], [-0.908, 2.282, -15.446], [2.003, 6.566, -15.432], [-2.15, 9.552, -15.403], [0.498, 4.475, -15.412], [1.662, 10.22, -15.399], [-1.57, 5.851, -15.391], [-0.029, 8.17, -15.314], [-0.478, 11.689, -14.892], [0.21, 6.327, -13.697], [2.068, 8.36, -13.553], [-2.055, 7.808, -13.486], [-0.076, 11.682, -11.798], [0.101, 4.864, -11.628], [-2.173, 9.873, -11.376], [-2.411, 3.617, -11.292], [0.048, 6.503, -9.332], [4.582, 6.624, -9.381], [2.279, 8.265, -9.209], [-2.288, 8.127, -9.178], [-0.015, 11.542, -7.004], [0.018, 4.922, -6.946], [-2.297, 9.854, -6.935], [-2.338, 3.337, -6.904], [-2.32, 8.201, -4.639], [2.32, 8.201, -4.639], [-4.639, 6.561, -4.639], [0.0, 6.561, -4.639], [0.0, 11.481, -2.32], [0.0, 4.92, -2.32], [-2.32, 9.841, -2.32], [-2.32, 3.28, -2.32], [-2.32, 8.201, 0.0], [2.32, 8.201, 0.0], [-4.639, 6.561, 0.0], [0.0, 6.561, 0.0], [0.0, 11.481, 2.32], [0.0, 4.92, 2.32], [-2.32, 9.841, 2.32], [-2.32, 3.28, 2.32], [-2.32, 8.201, 4.639], [2.32, 8.201, 4.639], [-4.639, 6.561, 4.639], [0.0, 6.561, 4.639], [0.015, 11.539, 6.985], [-0.017, 4.884, 6.936], [-2.281, 9.928, 6.855], [-2.362, 3.268, 6.97], [0.022, 6.674, 9.087], [-2.322, 8.219, 9.071], [0.001, 13.163, 9.341], [2.323, 8.257, 9.341], [-1.606, 9.299, 11.598], [0.032, 11.592, 11.721], [1.69, 9.062, 12.045], [-0.317, 6.593, 12.156], [0.254, 2.874, 12.326], [1.601, 7.024, 14.064], [-0.464, 8.519, 14.087], [3.649, 5.55, 14.097], [1.117, 10.686, 14.14], [0.046, 4.822, 14.122], [-2.019, 6.278, 14.168], [2.117, 3.362, 14.149], [0.535, 1.103, 14.192], [-1.524, 2.598, 14.226], [-0.738, 10.278, 15.83], [1.865, 5.206, 15.83], [1.311, 8.829, 15.84], [-3.812, 5.91, 15.863], [-2.255, 8.099, 15.868], [3.352, 7.307, 15.871], [-0.198, 6.647, 15.864], [-1.757, 4.479, 15.892], [0.312, 3.019, 15.881], [-0.465, 8.459, 17.599], [1.057, 10.645, 17.594], [3.654, 5.522, 17.6], [1.574, 7.01, 17.606], [-2.01, 6.289, 17.621], [0.555, 1.181, 17.572], [-1.512, 2.618, 17.569], [2.111, 3.374, 17.594], [0.062, 4.833, 17.584], [-0.739, 10.269, 19.341], [-3.82, 5.921, 19.309], [3.391, 7.365, 19.295], [1.33, 8.832, 19.33], [-2.28, 8.113, 19.32], [0.298, 2.993, 19.317], [-1.752, 4.446, 19.304], [1.85, 5.197, 19.322], [-0.218, 6.635, 19.348], [3.656, 5.56, 21.042], [0.552, 1.162, 21.049], [-1.504, 2.623, 21.04], [1.082, 10.663, 21.029], [2.095, 3.362, 21.062], [0.041, 4.812, 21.055], [-2.03, 6.275, 21.064], [1.594, 7.022, 21.068], [-0.478, 8.448, 21.078], [3.399, 7.376, 22.784], [0.287, 2.993, 22.794], [-1.762, 4.448, 22.775], [-3.831, 5.888, 22.814], [1.84, 5.185, 22.784], [-0.217, 6.609, 22.816], [-2.297, 8.095, 22.787], [1.34, 8.862, 22.795], [-0.721, 10.304, 22.765]]}}, {"contact_face": "(111)", "contact_strains_percent": [0.2, -3.2], "area_angstrom2": 91.3, "formula": "Cd39Cu119Te39", "electron_barrier_eV": 0.12, "hole_barrier_eV": 1.13, "interface_energy_J_per_m2": 1.07, "k_mesh": [4, 2, 1], "largest_force_eV_per_angstrom": 0.029, "relaxation_settled": true, "thickest_mixed_layer_angstrom": 0.0, "contact_atoms": 119, "contact_atoms_over_3.6_angstrom_from_the_semiconductors": 86, "structure_from_the_learned_potential": {"lattice_angstrom": [[0.0, 6.561, 0.0], [-13.917, 0.0, 0.0], [-5.268, 2.31, 44.969]], "species": ["Cu", "Cu", "Cu", "Cu", "Cu", "Cu", "Cu", "Cu", "Cu", "Cu", "Cu", "Cu", "Cu", "Cu", "Cu", "Cu", "Cu", "Cu", "Cu", "Cu", "Cu", "Cu", "Cu", "Cu", "Cu", "Cu", "Cu", "Cu", "Cu", "Cu", "Cu", "Cu", "Cu", "Cu", "Cd", "Cd", "Cd", "Te", "Te", "Te", "Cd", "Cd", "Te", "Te", "Te", "Cd", "Te", "Te", "Te", "Cd", "Cd", "Cd", "Te", "Te", "Te", "Cd", "Cd", "Cd", "Te", "Te", "Te", "Cd", "Cd", "Cd", "Te", "Te", "Te", "Cd", "Cd", "Cd", "Te", "Te", "Te", "Cd", "Cd", "Cd", "Te", "Te", "Te", "Cd", "Cd", "Cd", "Te", "Te", "Te", "Cd", "Cd", "Cd", "Te", "Te", "Te", "Cd", "Cd", "Cd", "Cd", "Cd", "Cd", "Te", "Te", "Te", "Cd", "Te", "Te", "Te", "Cd", "Cd", "Te", "Te", "Te", "Cd", "Cd", "Cd", "Cu", "Cu", "Cu", "Cu", "Cu", "Cu", "Cu", "Cu", "Cu", "Cu", "Cu", "Cu", "Cu", "Cu", "Cu", "Cu", "Cu", "Cu", "Cu", "Cu", "Cu", "Cu", "Cu", "Cu", "Cu", "Cu", "Cu", "Cu", "Cu", "Cu", "Cu", "Cu", "Cu", "Cu", "Cu", "Cu", "Cu", "Cu", "Cu", "Cu", "Cu", "Cu", "Cu", "Cu", "Cu", "Cu", "Cu", "Cu", "Cu", "Cu", "Cu", "Cu", "Cu", "Cu", "Cu", "Cu", "Cu", "Cu", "Cu", "Cu", "Cu", "Cu", "Cu", "Cu", "Cu", "Cu", "Cu", "Cu", "Cu", "Cu", "Cu", "Cu", "Cu", "Cu", "Cu", "Cu", "Cu", "Cu", "Cu", "Cu", "Cu", "Cu", "Cu", "Cu", "Cu"], "cartesian_positions_angstrom": [[-6.464, 0.526, -18.366], [-3.985, 0.145, -18.359], [-5.647, 4.736, -18.362], [-12.993, 5.926, -18.351], [-1.548, 6.301, -18.348], [-10.554, 5.54, -18.333], [-8.081, 5.159, -18.33], [-11.371, 1.294, -18.333], [-0.743, 3.955, -18.323], [-7.288, 2.832, -18.324], [-12.186, 3.6, -18.314], [-3.171, 4.357, -18.306], [-2.361, 2.048, -18.319], [-13.827, 1.66, -18.315], [-8.915, 0.918, -18.308], [-4.816, 2.442, -18.286], [-9.731, 3.213, -18.265], [-5.347, 6.152, -16.4], [-0.425, 5.344, -16.349], [-6.121, 1.948, -16.278], [-9.422, 4.645, -16.27], [-2.879, 5.753, -16.27], [-10.26, 0.387, -16.272], [-7.79, 6.552, -16.258], [-11.887, 5.008, -16.266], [-13.498, 3.079, -16.259], [-12.711, 0.743, -16.25], [-1.224, 1.108, -16.252], [-6.97, 4.253, -16.249], [-11.041, 2.723, -16.212], [-3.701, 1.523, -16.227], [-4.506, 3.892, -16.22], [-8.569, 2.334, -16.164], [-2.049, 3.442, -16.159], [-4.424, 6.217, -14.028], [-0.085, 6.411, -14.013], [-9.214, 6.042, -14.005], [-11.503, 1.555, -13.934], [-7.017, 1.541, -13.911], [-2.345, 1.884, -13.927], [-11.627, 3.284, -11.616], [-6.946, 3.27, -11.619], [-13.902, 4.977, -11.604], [-4.661, 4.957, -11.546], [-9.283, 4.856, -11.505], [-2.317, 3.404, -11.47], [-11.598, 1.656, -9.297], [-6.954, 1.657, -9.285], [-2.305, 1.639, -9.277], [-13.892, 0.018, -9.238], [-9.272, 0.039, -9.237], [-4.644, 0.041, -9.212], [0.004, 4.913, -6.962], [-9.28, 4.923, -6.96], [-4.634, 4.91, -6.954], [-11.59, 3.276, -6.947], [-6.962, 3.283, -6.943], [-2.311, 3.275, -6.941], [-11.598, 1.64, -4.639], [-6.959, 1.64, -4.639], [-2.32, 1.64, -4.639], [-9.278, 0.0, -4.639], [-4.639, 0.0, -4.639], [0.0, 0.0, -4.639], [-9.278, 4.92, -2.32], [-4.639, 4.92, -2.32], [0.0, 4.92, -2.32], [-6.959, 3.28, -2.32], [-2.32, 3.28, -2.32], [-11.598, 3.28, -2.32], [-6.959, 1.64, 0.0], [-2.32, 1.64, 0.0], [-11.598, 1.64, 0.0], [-4.639, 0.0, 0.0], [0.0, 0.0, 0.0], [-9.278, 0.0, 0.0], [-4.639, 4.92, 2.32], [0.0, 4.92, 2.32], [-9.278, 4.92, 2.32], [-2.32, 3.28, 2.32], [-11.598, 3.28, 2.32], [-6.959, 3.28, 2.32], [-2.32, 1.64, 4.639], [-11.598, 1.64, 4.639], [-6.959, 1.64, 4.639], [0.0, 0.0, 4.639], [-9.278, 0.0, 4.639], [-4.639, 0.0, 4.639], [-0.008, 4.923, 6.96], [-9.274, 4.91, 6.951], [-4.633, 4.912, 6.961], [-11.604, 3.287, 6.944], [-6.951, 3.277, 6.942], [-2.313, 3.27, 6.954], [-9.288, 0.046, 9.209], [0.001, 0.039, 9.24], [-4.614, 0.015, 9.239], [-6.945, 1.636, 9.273], [-11.599, 1.657, 9.281], [-2.324, 1.659, 9.308], [-6.954, 3.4, 11.468], [-13.918, 4.857, 11.508], [-9.308, 4.932, 11.522], [-4.631, 4.983, 11.61], [-2.351, 3.305, 11.622], [-11.595, 3.248, 11.633], [-11.63, 1.517, 13.918], [-7.024, 1.872, 13.917], [-2.22, 1.574, 13.94], [-4.726, 6.446, 14.008], [-13.851, 6.037, 14.013], [-9.065, 6.13, 14.029], [-6.712, 3.514, 16.123], [-13.225, 2.408, 16.16], [-9.171, 3.979, 16.212], [-1.781, 2.798, 16.204], [-4.238, 3.156, 16.246], [-8.364, 1.602, 16.232], [-11.64, 4.34, 16.236], [-5.885, 1.178, 16.233], [-3.458, 0.82, 16.243], [-12.465, 0.068, 16.262], [-1.005, 0.452, 16.255], [-2.644, 5.078, 16.262], [-7.55, 5.819, 16.279], [-10.779, 2.04, 16.278], [-0.176, 4.707, 16.286], [-5.095, 5.41, 16.343], [-10.02, 6.239, 16.391], [-5.586, 2.624, 18.275], [-0.658, 1.867, 18.272], [-8.042, 3.018, 18.276], [-10.489, 3.418, 18.304], [-3.122, 2.231, 18.311], [-12.956, 3.772, 18.302], [-1.5, 4.157, 18.308], [-12.132, 1.471, 18.321], [-6.428, 4.912, 18.317], [-7.226, 0.692, 18.324], [-4.772, 0.317, 18.317], [-2.32, 6.484, 18.331], [-9.673, 1.112, 18.339], [-13.788, 6.116, 18.337], [-3.943, 4.537, 18.351], [-11.35, 5.716, 18.36], [-8.866, 5.333, 18.386], [-4.461, 1.712, 20.394], [-3.649, 5.956, 20.399], [-2.822, 3.635, 20.41], [-6.913, 2.1, 20.376], [-6.102, 6.335, 20.391], [-5.283, 4.02, 20.391], [-9.367, 2.496, 20.402], [-8.555, 0.177, 20.416], [-7.74, 4.408, 20.409], [-11.824, 2.872, 20.389], [-11.01, 0.559, 20.41], [-10.205, 4.802, 20.411], [-0.367, 3.252, 20.389], [-13.468, 0.944, 20.4], [-12.667, 5.179, 20.401], [-1.997, 1.327, 20.387], [-1.197, 5.565, 20.397], [-5.793, 1.178, 22.476], [-4.976, 5.428, 22.483], [-4.155, 3.113, 22.478], [-8.246, 1.569, 22.481], [-7.432, 5.812, 22.489], [-6.608, 3.495, 22.47], [-10.701, 1.954, 22.48], [-9.888, 6.201, 22.496], [-9.069, 3.89, 22.484], [-13.161, 2.341, 22.476], [-12.348, 0.02, 22.483], [-11.529, 4.268, 22.478], [-1.694, 2.726, 22.48], [-0.884, 0.411, 22.489], [-0.069, 4.659, 22.484], [-3.338, 0.794, 22.48], [-2.522, 5.044, 22.49], [-7.122, 0.649, 24.566], [-6.306, 4.889, 24.562], [-5.482, 2.582, 24.554], [-9.574, 1.037, 24.579], [-8.765, 5.28, 24.584], [-7.936, 2.97, 24.543], [-12.033, 1.424, 24.544], [-11.221, 5.658, 24.566], [-10.395, 3.357, 24.552], [-0.571, 1.818, 24.577], [-13.682, 6.059, 24.585], [-12.864, 3.743, 24.556], [-3.024, 2.2, 24.545], [-2.212, 6.442, 24.584], [-1.394, 4.134, 24.571], [-4.67, 0.265, 24.578], [-3.854, 4.513, 24.571]]}, "structure_relaxed_in_r2scan": {"lattice_angstrom": [[0.0, 6.561, 0.0], [-13.917, 0.0, 0.0], [-5.273, 2.328, 44.999]], "species": ["Cu", "Cu", "Cu", "Cu", "Cu", "Cu", "Cu", "Cu", "Cu", "Cu", "Cu", "Cu", "Cu", "Cu", "Cu", "Cu", "Cu", "Cu", "Cu", "Cu", "Cu", "Cu", "Cu", "Cu", "Cu", "Cu", "Cu", "Cu", "Cu", "Cu", "Cu", "Cu", "Cu", "Cu", "Cd", "Cd", "Cd", "Te", "Te", "Te", "Cd", "Cd", "Te", "Te", "Te", "Cd", "Te", "Te", "Te", "Cd", "Cd", "Cd", "Te", "Te", "Te", "Cd", "Cd", "Cd", "Te", "Te", "Te", "Cd", "Cd", "Cd", "Te", "Te", "Te", "Cd", "Cd", "Cd", "Te", "Te", "Te", "Cd", "Cd", "Cd", "Te", "Te", "Te", "Cd", "Cd", "Cd", "Te", "Te", "Te", "Cd", "Cd", "Cd", "Te", "Te", "Te", "Cd", "Cd", "Cd", "Cd", "Cd", "Cd", "Te", "Te", "Te", "Cd", "Te", "Te", "Te", "Cd", "Cd", "Te", "Te", "Te", "Cd", "Cd", "Cd", "Cu", "Cu", "Cu", "Cu", "Cu", "Cu", "Cu", "Cu", "Cu", "Cu", "Cu", "Cu", "Cu", "Cu", "Cu", "Cu", "Cu", "Cu", "Cu", "Cu", "Cu", "Cu", "Cu", "Cu", "Cu", "Cu", "Cu", "Cu", "Cu", "Cu", "Cu", "Cu", "Cu", "Cu", "Cu", "Cu", "Cu", "Cu", "Cu", "Cu", "Cu", "Cu", "Cu", "Cu", "Cu", "Cu", "Cu", "Cu", "Cu", "Cu", "Cu", "Cu", "Cu", "Cu", "Cu", "Cu", "Cu", "Cu", "Cu", "Cu", "Cu", "Cu", "Cu", "Cu", "Cu", "Cu", "Cu", "Cu", "Cu", "Cu", "Cu", "Cu", "Cu", "Cu", "Cu", "Cu", "Cu", "Cu", "Cu", "Cu", "Cu", "Cu", "Cu", "Cu", "Cu"], "cartesian_positions_angstrom": [[-6.466, 0.517, -18.364], [-3.986, 0.139, -18.375], [-5.653, 4.733, -18.368], [-12.996, 5.922, -18.366], [-1.553, 6.298, -18.358], [-10.561, 5.538, -18.345], [-8.088, 5.151, -18.348], [-11.37, 1.282, -18.328], [-0.749, 3.954, -18.334], [-7.292, 2.829, -18.33], [-12.19, 3.597, -18.316], [-3.175, 4.354, -18.314], [-2.364, 2.042, -18.313], [-13.828, 1.664, -18.323], [-8.916, 0.913, -18.325], [-4.821, 2.444, -18.289], [-9.738, 3.211, -18.284], [-5.354, 6.147, -16.398], [-0.438, 5.342, -16.34], [-6.14, 1.952, -16.266], [-9.431, 4.634, -16.259], [-2.887, 5.75, -16.27], [-10.255, 0.373, -16.278], [-7.797, 6.545, -16.269], [-11.898, 5.008, -16.257], [-13.508, 3.078, -16.25], [-12.708, 0.739, -16.264], [-1.222, 1.105, -16.259], [-6.974, 4.255, -16.259], [-11.059, 2.715, -16.21], [-3.708, 1.515, -16.233], [-4.514, 3.884, -16.198], [-8.585, 2.329, -16.188], [-2.056, 3.434, -16.168], [-4.408, 6.254, -14.04], [-0.034, 6.425, -14.024], [-9.19, 6.038, -14.011], [-11.479, 1.574, -13.908], [-6.993, 1.526, -13.874], [-2.314, 1.907, -13.917], [-11.63, 3.294, -11.63], [-6.944, 3.272, -11.636], [-13.901, 4.991, -11.598], [-4.66, 4.966, -11.552], [-9.28, 4.863, -11.494], [-2.318, 3.414, -11.48], [-11.596, 1.666, -9.282], [-6.952, 1.666, -9.27], [-2.305, 1.647, -9.266], [-13.891, 0.024, -9.251], [-9.271, 0.046, -9.253], [-4.646, 0.043, -9.235], [0.003, 4.921, -6.952], [-9.278, 4.931, -6.952], [-4.633, 4.921, -6.948], [-11.592, 3.286, -6.956], [-6.962, 3.293, -6.952], [-2.315, 3.283, -6.953], [-11.598, 1.64, -4.639], [-6.959, 1.64, -4.639], [-2.32, 1.64, -4.639], [-9.278, 0.0, -4.639], [-4.639, 0.0, -4.639], [0.0, 0.0, -4.639], [-9.278, 4.92, -2.32], [-4.639, 4.92, -2.32], [0.0, 4.92, -2.32], [-6.959, 3.28, -2.32], [-2.32, 3.28, -2.32], [-11.598, 3.28, -2.32], [-6.959, 1.64, 0.0], [-2.32, 1.64, 0.0], [-11.598, 1.64, 0.0], [-4.639, 0.0, 0.0], [0.0, 0.0, 0.0], [-9.278, 0.0, 0.0], [-4.639, 4.92, 2.32], [0.0, 4.92, 2.32], [-9.278, 4.92, 2.32], [-2.32, 3.28, 2.32], [-11.598, 3.28, 2.32], [-6.959, 3.28, 2.32], [-2.32, 1.64, 4.639], [-11.598, 1.64, 4.639], [-6.959, 1.64, 4.639], [0.0, 0.0, 4.639], [-9.278, 0.0, 4.639], [-4.639, 0.0, 4.639], [-0.004, 4.928, 6.951], [-9.274, 4.918, 6.944], [-4.635, 4.917, 6.949], [-11.603, 3.293, 6.951], [-6.955, 3.283, 6.952], [-2.314, 3.28, 6.958], [-9.288, 0.043, 9.227], [0.004, 0.035, 9.256], [-4.614, 0.018, 9.246], [-6.943, 1.639, 9.259], [-11.598, 1.657, 9.264], [-2.317, 1.66, 9.284], [-6.94, 3.398, 11.48], [-13.902, 4.854, 11.502], [-9.299, 4.927, 11.515], [-4.62, 4.991, 11.595], [-2.345, 3.304, 11.62], [-11.582, 3.233, 11.648], [-11.59, 1.478, 13.888], [-6.995, 1.872, 13.903], [-2.199, 1.585, 13.905], [-4.695, 6.444, 14.014], [-13.853, 6.039, 14.014], [-9.057, 6.124, 14.038], [-6.714, 3.505, 16.118], [-13.238, 2.401, 16.178], [-9.176, 3.969, 16.192], [-1.796, 2.786, 16.191], [-4.247, 3.154, 16.248], [-8.366, 1.592, 16.225], [-11.642, 4.333, 16.219], [-5.878, 1.177, 16.243], [-3.453, 0.814, 16.248], [-12.472, 0.055, 16.272], [-1.001, 0.436, 16.264], [-2.651, 5.071, 16.243], [-7.554, 5.809, 16.278], [-10.791, 2.039, 16.265], [-0.185, 4.694, 16.278], [-5.107, 5.408, 16.338], [-10.028, 6.227, 16.386], [-5.59, 2.619, 18.283], [-0.664, 1.861, 18.275], [-8.043, 3.016, 18.266], [-10.492, 3.419, 18.302], [-3.128, 2.23, 18.302], [-12.957, 3.773, 18.304], [-1.508, 4.156, 18.316], [-12.14, 1.467, 18.314], [-6.432, 4.909, 18.328], [-7.235, 0.688, 18.322], [-4.78, 0.314, 18.339], [-2.327, 6.482, 18.329], [-9.68, 1.105, 18.339], [-13.796, 6.113, 18.359], [-3.949, 4.536, 18.352], [-11.352, 5.714, 18.361], [-8.869, 5.329, 18.39], [-4.46, 1.72, 20.405], [-3.655, 5.958, 20.405], [-2.826, 3.632, 20.42], [-6.921, 2.099, 20.38], [-6.108, 6.335, 20.404], [-5.284, 4.024, 20.403], [-9.367, 2.495, 20.403], [-8.558, 0.179, 20.425], [-7.744, 4.407, 20.422], [-11.826, 2.87, 20.389], [-11.018, 0.56, 20.422], [-10.206, 4.805, 20.421], [-0.368, 3.252, 20.395], [-13.469, 0.949, 20.415], [-12.668, 5.182, 20.409], [-2.007, 1.329, 20.394], [-1.203, 5.566, 20.409], [-5.794, 1.181, 22.475], [-4.979, 5.43, 22.506], [-4.159, 3.118, 22.496], [-8.251, 1.573, 22.497], [-7.438, 5.816, 22.499], [-6.611, 3.495, 22.476], [-10.701, 1.96, 22.488], [-9.892, 6.204, 22.509], [-9.072, 3.891, 22.496], [-13.162, 2.348, 22.49], [-12.352, 0.021, 22.496], [-11.533, 4.267, 22.478], [-1.696, 2.73, 22.49], [-0.886, 0.414, 22.49], [-0.071, 4.66, 22.5], [-3.342, 0.796, 22.491], [-2.528, 5.047, 22.491], [-7.124, 0.655, 24.573], [-6.315, 4.894, 24.574], [-5.487, 2.588, 24.569], [-9.58, 1.039, 24.594], [-8.768, 5.284, 24.602], [-7.938, 2.98, 24.557], [-12.034, 1.429, 24.551], [-11.228, 5.66, 24.575], [-10.401, 3.365, 24.569], [-0.576, 1.821, 24.587], [-13.688, 6.064, 24.593], [-12.861, 3.75, 24.575], [-3.027, 2.207, 24.553], [-2.218, 6.446, 24.591], [-1.401, 4.14, 24.583], [-4.676, 0.27, 24.592], [-3.851, 4.518, 24.593]]}}], "notes_on_the_results": {"notes": ["at electron barriers under 0.12 eV the Fermi level is inside r²SCAN's own conduction band, whose electrons may hold the barrier up", "the search could add or remove atoms at the chemical potentials given, as if from a reservoir, and the interface energy includes what that gained; had the two crystals been their only source, with pure elements left over, the same cells would give 1.10 J/m², or less if those elements reacted in turn", "the calculated gap is 0.2 to 0.4 eV narrower than the measured one"]}, "run_times": ["structure search with the learned potential PET-MAD, 4 runs (112 to 197 atoms): 528 to 703 s each on 16 vCPUs (AMD EPYC, Intel Xeon).", "r²SCAN relaxation in our DFT code, 2 runs (120 to 129 atoms): 170 to 177 s each on 16 vCPUs (AMD EPYC, Intel Xeon).", "r²SCAN single point in our DFT code (129 atoms): 2,591 s on 16 vCPUs (AMD EPYC).", "r²SCAN single point in our DFT code (120 atoms): 272 s on 16 vCPUs (AMD EPYC).", "r²SCAN relaxation in our DFT code (197 atoms): 256 s on 60 vCPUs (AMD EPYC).", "r²SCAN single point in our DFT code (197 atoms): 216 s on 60 vCPUs (AMD EPYC)."]}